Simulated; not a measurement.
{"formula": "La3Y13O24", "space_group": "C2", "property": "Seebeck coefficient against doping and temperature", "of": {"carriers": "electrons"}, "method": {"name": "Boltzmann equation at a constant relaxation time, on HSE06's bands with spin–orbit coupling, as our own script fitted them to its levels and r²SCAN's", "program": "The DFT code and BoltzTraP2 26.3.1", "known_error": "In our only tests with gaps over 1 eV in r²SCAN, on three oxides and TiCoSb, whose gaps reach 2.2 eV, it fell short of all 14 measured coefficients, typically by a third."}, "notes": ["BoltzTraP2 interpolated the bands from 174 k-points that symmetry leaves distinct, and misses further points near the edges by about 1 meV.", "Each mass is that of one parabolic band with as many electrons and the same conductivity or Seebeck coefficient.", "The values without an axis are for grains of all orientations side by side. In so low a symmetry the axes are the conductivity's principal ones, which are found anew at each doping and temperature.", "While one sign of carrier conducts, the coefficient depends on how the relaxation time changes with energy, and not on its length. The second set of values has scattering in proportion to the density of states, which in doped crystals missed measurements by more, nearly always falling short, and sometimes had the wrong sign.", "The highest power factor is sought among the dopings of 10¹⁷ to 10²¹ per cm³ that give the coefficient the carriers' own sign, and leave the Fermi level within 0.5 eV of the gap.", "Doping only moves the Fermi level in the static crystal's bands, which is crude at 10²¹ per cm³. Phonon drag and polarons are left out, and whether the crystal can be so doped or so heated isn't calculated.", "The remaining notes are on the crystal's structure and ground state.", "The gap in r²SCAN is typically 20 to 30% too narrow, by our tests."], "values": {"net_doping_per_cm3": [1e+18, 1e+19, 1e+20, 1e+21], "seebeck_coefficient_microvolt_per_K": {"300 K": [-421, -229, -77, -7], "600 K": [-512, -315, -138, -10], "900 K": [-564, -366, -179, -21]}, "seebeck_coefficient_with_scattering_by_density_of_states_microvolt_per_K": {"300 K": [-369, -182, -46, 26], "600 K": [-457, -262, -90, 36], "900 K": [-507, -310, -125, 30]}, "seebeck_coefficient_by_axis_microvolt_per_K": {"best conducting": {"300 K": [-423, -231, -77, -12], "600 K": [-513, -317, -138, -18], "900 K": [-566, -369, -182, -29]}, "second": {"300 K": [-420, -228, -78, -8], "600 K": [-512, -316, -138, -12], "900 K": [-564, -367, -180, -23]}, "third": {"300 K": [-420, -228, -77, 1], "600 K": [-510, -314, -136, 1], "900 K": [-560, -363, -175, -10]}}, "conductivity_over_relaxation_time_1e18_per_ohm_m_s": {"300 K": [0.048, 0.47, 4.4, 25], "600 K": [0.044, 0.44, 4.1, 22], "900 K": [0.04, 0.4, 3.7, 19]}, "conductivity_over_relaxation_time_by_axis_1e18_per_ohm_m_s": {"best conducting": {"300 K": [0.049, 0.49, 4.6, 28], "600 K": [0.047, 0.46, 4.4, 25], "900 K": [0.042, 0.42, 4.0, 22]}, "second": {"300 K": [0.047, 0.47, 4.3, 25], "600 K": [0.044, 0.43, 4.1, 22], "900 K": [0.04, 0.39, 3.7, 19]}, "third": {"300 K": [0.046, 0.46, 4.2, 21], "600 K": [0.043, 0.42, 3.9, 19], "900 K": [0.038, 0.38, 3.5, 16]}}, "fermi_level_above_the_conduction_band_bottom_eV": {"300 K": [-0.06, 0.01, 0.13, 0.48], "600 K": [-0.18, -0.06, 0.11, 0.46], "900 K": [-0.32, -0.14, 0.07, 0.42]}, "conductivity_mass_in_electron_masses": {"300 K": [0.59, 0.6, 0.64, 1.1], "600 K": [0.64, 0.64, 0.68, 1.3], "900 K": [0.7, 0.71, 0.76, 1.5]}, "seebeck_mass_in_electron_masses": {"300 K": [0.57, 0.57, 0.58, 0.23], "600 K": [0.58, 0.58, 0.58, 0.17], "900 K": [0.57, 0.57, 0.57, 0.24]}, "highest_power_factor_over_relaxation_time_1e10_W_per_m_K2_s": {"300 K": 3.0, "600 K": 7.8, "900 K": 12}, "doping_at_that_power_factor_per_cm3": {"300 K": 4e+19, "600 K": 9e+19, "900 K": 1e+20}, "seebeck_coefficient_at_that_power_factor_microvolt_per_K": {"300 K": -136, "600 K": -145, "900 K": -162}, "gap_of_these_bands_eV": 5.19}, "structure": {"cell": {"a": 15.157, "b": 10.759, "c": 10.746, "beta": 134.78}, "sites": [["La", "2a", 0, 0, 0], ["La", "4c", 0.2199, 0.5264, 0.9707], ["Y", "2a", 0, 0.4899, 0], ["Y", "2b", 0, 0.0599, 0.5], ["Y", "2b", 0, 0.5624, 0.5], ["Y", "4c", 0.0048, 0.7742, 0.2538], ["Y", "4c", 0.0065, 0.2806, 0.2618], ["Y", "4c", 0.2191, 0.0282, 0.4716], ["Y", "4c", 0.2476, 0.7792, 0.7123], ["Y", "4c", 0.2492, 0.2751, 0.7792], ["O", "4c", 0.0971, 0.406, 0.7005], ["O", "4c", 0.0968, 0.6467, 0.9926], ["O", "4c", 0.098, 0.9076, 0.4873], ["O", "4c", 0.1056, 0.153, 0.2232], ["O", "4c", 0.1229, 0.1422, 0.771], ["O", "4c", 0.1275, 0.9043, 0.9759], ["O", "4c", 0.1298, 0.636, 0.478], ["O", "4c", 0.131, 0.4204, 0.2822], ["O", "4c", 0.1329, 0.3649, 0.0162], ["O", "4c", 0.134, 0.6855, 0.7497], ["O", "4c", 0.1421, 0.1761, 0.5242], ["O", "4c", 0.1487, 0.8749, 0.2736]], "relaxed_in": "r²SCAN", "starting_structure": "a guess, made by putting other elements into another crystal's structure, and relaxing or resizing it with learned potentials"}, "ground_state": {"method": "r²SCAN", "program": "dft", "energy_above_hull_meV_per_atom": 17, "magnetic_order": "none"}, "notes_on_the_results": {"notes": ["The bands are r²SCAN's, corrected by a fit to HSE06's own levels at 36 k-points. Near the edges the fit misses a point that is left out of it by about 4 meV, on average.", "The bands have a gap of 5.19 eV, against a gap of 4.17 eV in r²SCAN with spin–orbit coupling. HSE06 places f bands only roughly, so these results would be unreliable if the narrow f bands of La lay near a band edge, which this calculation doesn't tell.", "Within 0.3 eV of their bottom, the conduction bands have minima at Γ (one valley)."]}, "run_times": {"this_property": ["r²SCAN+SOC single point with band energies, 8 runs (40 atoms, 24 k-points): from 66 s (bands at 6 k-points) to 5.9 min (bands at 48 k-points) on 16 vCPUs (Intel Xeon), summing to 24 min.", "Gaussian-process model of a hybrid's correction to the bands, 3 runs: 2 to 3 s each on 4 vCPUs (AMD EPYC), summing to 8 s.", "HSE06+SOC single point with band energies, 5 runs (40 atoms, 2×2×2 k-mesh, bands at 6 k-points, light settings): 2.7 to 10 min each on 32 vCPUs, summing to 39 min.", "BoltzTraP2, band interpolation and Boltzmann transport (40 atoms, 68 bands, 174 irreducible k-points): 13 s on 4 vCPUs (AMD EPYC).", "BoltzTraP2, band interpolation and search for valleys (40 atoms, 68 bands, 174 irreducible k-points): 3 s on 4 vCPUs (AMD EPYC).", "Together these used 27 vCPU-hours."]}}